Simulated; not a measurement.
{"formula": "SiC", "crystal": "3C-SiC", "space_group": "F-43m", "property": "how much a point defect lowers the lattice thermal conductivity", "of": {"defect": "Mn on C's site", "site": "4c (0.25, 0.25, 0.25)", "charge": 2, "unpaired_electrons": 3, "guest's_distance_from_that_site_in_r²SCAN_Å": 1.45, "masses_amu": {"Mn": 54.9, "C": 12.0}, "1e20_per_cm3_as_percent_of_the_atoms": 0.1}, "series": ["Defects on C's site in 3C-SiC, at a charge of +2, as scatterers of heat", "Mn on C's site in 3C-SiC, at each charge, as a scatterer of heat", "Mn on C's site in different crystals, at a charge of +2, as a scatterer of heat"], "method": {"programs": "VASP 6.6.1 for the forces, phono3py 4.13 for three-phonon scattering and the Boltzmann equation, FourPhonon 1.3 for four-phonon scattering, and our own scripts for the sum over the three lowest branches, isotope scattering (by Tamura's formula), relaxations, force constants and T-matrix", "steps": ["The defect's spin and starting structure were taken from a separate search of ours in VASP, among several structures. By that search's energies in r²SCAN, set against HSE06's band edges, this is its stable charge for Fermi levels from 0 to 1.42 eV above the valence-band top, in a gap of 2.23 eV.", "It was relaxed in r²SCAN in supercells of 64 and 216 sites, and from r²SCAN's structure in HSE06 and in PBEsol in 64, each at that method's own lattice constants, in a uniform background charge, with its spin held. Since one k-point can distort a defect in the small supercell, r²SCAN relaxed it there with 4 symmetric ones, and the force that one alone then leaves was taken out of the other two methods' relaxations. Its distances and stretching constants are given for the large supercell in r²SCAN, and for the small one in the other two. ", "In each of those, force constants were calculated for the guest and its first neighbours, and for any far-moved or spin-bearing atoms and their neighbours, by moves of ±0.02 Å, with symmetry used for equivalent atoms. In r²SCAN's small supercell that was done for the nearest 20 atoms, out to about the second neighbours, and every method takes the outer ones' part from there. HSE06 and PBEsol take the change from the small supercell to the large one from r²SCAN. Further out, to about 8 Å, the change in the force constants comes from the defect's strain and the pure crystal's third-order constants.", "Each phonon's rate of scattering is the T-matrix's, which holds to all orders for one defect in an endless crystal (after Mingo and others, 2010). It's averaged over the defect's orientations, multiplied by the concentration, and added to the phonon's other rates. A rate that is given for a frequency is a weighted mean over the phonons within about 12% of it, each scaled to it as the fourth power (or within about 20% and as the square, for the pure crystal's). So near a sharp resonance it can be far from the rate at that very frequency. Mass and bonds interfere, so their separate parts don't add up to the whole. A resonance here is a frequency at which one scattering channel's phase shift rises through an odd multiple of π/2, where that channel scatters as strongly as it can. It may be sharp or very broad, and is counted only if the shift goes on by at least 0.1π before it falls back. The shifts are found with the crystal's spectrum smoothed over about 0.2% of its highest frequency, so a resonance that needs a sharper feature of that spectrum, such as a flat band's edge, isn't counted. In 200 tests on coarser grids of frequencies and wavevectors, 96% gave the same result within 3%. In the others the lowest resonance moved by up to 60%, or was found on only one grid.", "The pure crystal was relaxed in each method, at 0 K and with no thermal expansion. HSE06's was relaxed in r²SCAN with the hybrid's change in the forces and stress added, as found in a supercell of 64 atoms.", "Its harmonic force constants come from moving each atom by ±0.02 Å, in r²SCAN in a supercell of 216 atoms. HSE06's and PBEsol's are those, plus the method's own difference from r²SCAN in 64 atoms. Each supercell has one k-point, away from Γ, and a cutoff of 420 eV. The dipoles' long-range part has VASP's Born charges in PBEsol, and the electronic permittivity in r²SCAN from our DFT code. It's multiplied by 1.02 in HSE06 and 0.92 in PBEsol, as fitted to their distant force constants.", "Its third- and fourth-order constants were fitted to the forces in small, randomly shaken supercells, in r²SCAN and in PBEsol. HSE06 has no fit of its own. It takes r²SCAN's, with the third order multiplied by 1.02, the ratio of the two methods' cubic forces in one shaken supercell.", "The conductivity is the lattice's alone, with three-phonon, four-phonon and natural isotope scattering, and is a mean over directions unless one is named. Relaxation times were summed over a mesh of 29,791 wavevectors, except in the three lowest branches, which our own script summed over 6,000 distinct ones that crowd towards Γ. There the three- and four-phonon rates are interpolated, with the three-phonon ones near Γ calculated on meshes two and four times as fine. For longer waves than were calculated, both are taken to fall as the square of the frequency. What the full solution of the Boltzmann equation adds to the relaxation times' result was taken from a mesh of 9,261 wavevectors, and the tunnelling between branches was added."], "known_error": "This method missed our pass mark against measurements at 300 K. For 11 impurities that give few free carriers, r²SCAN's added thermal resistivity is typically off by a factor of 1.6, either way, where the mark was 1.5. The worst three are off by 2.5 to 3, and the conductivity itself typically by 22%. Of 21 pairs of their samples that differ clearly, 15 are in the right order. A twelfth impurity gave no result. It's much worse for dopants that give free carriers. For five in Si, 3C-SiC and GaN, the measured added resistivity is typically four times r²SCAN's, and can be far more, probably because the carriers' own scattering is left out. So these values aren't those of a crystal with that many free carriers. The change in the force constants is cut off beyond the nearest atoms, in every method alike. Against r²SCAN's own forces for a frozen sound wave, on ten dopants, that put the bonds' part of the scattering off by about 10% in the middle of the acoustic band, and by a typical factor of 1.5 (2.7 at worst) at the lowest frequencies tested, either way. Against published calculations of 12 defects, r²SCAN's added resistivity is within 40% for nine. For three shallow dopants it's about two to four times smaller than theirs, which we haven't explained."}, "results": {"r²SCAN": {"mean_conductivity_at_300_K_without_free_carriers_W_per_m_K": {"pure": 477, "1e17 per cm³": 474, "1e18 per cm³": 450, "1e19 per cm³": 334, "1e20 per cm³": 153, "1e21 per cm³": 48.1}, "defects_per_cm3_that_lower_it_by": {"a tenth": 2e+18, "half": 3.2e+19}, "with_1e20_defects_per_cm3": {"fall_at_300_K_percent": 68, "added_thermal_resistivity_at_300_K_m_K_per_kW": 4.4, "conductivity_at_300_K_with_part_of_the_scattering_W_per_m_K": {"the change of mass alone": 254, "the change of the bonds alone": 178}, "other_conductivities_W_per_m_K": {"at 200 K": {"pure": 921, "with_defects": 211}, "at 400 K": {"pure": 317, "with_defects": 124}, "at 600 K": {"pure": 190, "with_defects": 92.9}, "with boundaries that limit free paths to 20 nm, at 300 K": {"pure": 37.9, "with_defects": 25.5}, "with boundaries that limit free paths to 100 nm, at 300 K": {"pure": 115, "with_defects": 47.8}, "with boundaries that limit free paths to 1000 nm, at 300 K": {"pure": 282, "with_defects": 73.1}}, "below_which_half_of_the_heat_is_carried_by_relaxation_times_at_300_K": {"frequency_THz": {"pure": 5.7}, "free_path_nm": {"pure": 470}}, "mean_scattering_rates_of_phonons_at_300_K_per_ns": {"2 THz": {"by_the_defects": 0.9, "by_their_mass_alone": 0.17, "by_their_bonds_alone": 0.57, "in_the_pure_crystal": 1.9}, "3 THz": {"by_the_defects": 11, "by_their_mass_alone": 1.0, "by_their_bonds_alone": 4.4, "in_the_pure_crystal": 9.2}, "4 THz": {"by_the_defects": 260, "by_their_mass_alone": 4.4, "by_their_bonds_alone": 34, "in_the_pure_crystal": 8.1}, "6 THz": {"by_the_defects": 180, "by_their_mass_alone": 56, "by_their_bonds_alone": 110, "in_the_pure_crystal": 25}, "8 THz": {"by_the_defects": 230, "by_their_mass_alone": 120, "by_their_bonds_alone": 190, "in_the_pure_crystal": 28}, "12 THz": {"by_the_defects": 160, "by_their_mass_alone": 45, "by_their_bonds_alone": 150, "in_the_pure_crystal": 100}}}, "lowest_resonance": {"frequency_THz": 4.0}, "the_guest's_neighbours": [{"to": "3 C", "distance_Å": 2.08, "stretching_constant_eV_per_Å2": 6.5}, {"to": "3 Si", "distance_Å": 2.2, "stretching_constant_eV_per_Å2": 12.3}, {"to": "1 Si", "distance_Å": 3.39, "stretching_constant_eV_per_Å2": -1.2}], "C's_neighbours_in_the_pure_crystal": [{"to": "4 Si", "distance_Å": 1.89, "stretching_constant_eV_per_Å2": 10.0}], "principal_stiffnesses_against_moving_that_atom_alone_eV_per_Å2": {"Mn": [14.2, 24.9, 24.9], "C in the pure crystal": [25.4, 25.4, 25.4]}}, "HSE06": {"mean_conductivity_at_300_K_without_free_carriers_W_per_m_K": {"pure": 517, "1e17 per cm³": 514, "1e18 per cm³": 486, "1e19 per cm³": 352, "1e20 per cm³": 159, "1e21 per cm³": 50.6}, "defects_per_cm3_that_lower_it_by": {"a tenth": 1.8e+18, "half": 2.8e+19}, "with_1e20_defects_per_cm3": {"fall_at_300_K_percent": 69, "added_thermal_resistivity_at_300_K_m_K_per_kW": 4.4, "conductivity_at_300_K_with_part_of_the_scattering_W_per_m_K": {"the change of mass alone": 268, "the change of the bonds alone": 185}, "other_conductivities_W_per_m_K": {"at 200 K": {"pure": 986, "with_defects": 220}, "at 400 K": {"pure": 344, "with_defects": 129}, "at 600 K": {"pure": 207, "with_defects": 96.4}, "with boundaries that limit free paths to 20 nm, at 300 K": {"pure": 39.1, "with_defects": 26.0}, "with boundaries that limit free paths to 100 nm, at 300 K": {"pure": 121, "with_defects": 48.9}, "with boundaries that limit free paths to 1000 nm, at 300 K": {"pure": 305, "with_defects": 75.2}}, "below_which_half_of_the_heat_is_carried_by_relaxation_times_at_300_K": {"frequency_THz": {"pure": 5.8}, "free_path_nm": {"pure": 510}}, "mean_scattering_rates_of_phonons_at_300_K_per_ns": {"2 THz": {"by_the_defects": 0.8, "by_their_mass_alone": 0.17, "by_their_bonds_alone": 0.52, "in_the_pure_crystal": 1.9}, "3 THz": {"by_the_defects": 8.6, "by_their_mass_alone": 1.0, "by_their_bonds_alone": 3.8, "in_the_pure_crystal": 8.5}, "4 THz": {"by_the_defects": 220, "by_their_mass_alone": 4.4, "by_their_bonds_alone": 26, "in_the_pure_crystal": 7.4}, "6 THz": {"by_the_defects": 200, "by_their_mass_alone": 56, "by_their_bonds_alone": 120, "in_the_pure_crystal": 22}, "8 THz": {"by_the_defects": 230, "by_their_mass_alone": 120, "by_their_bonds_alone": 200, "in_the_pure_crystal": 28}, "12 THz": {"by_the_defects": 170, "by_their_mass_alone": 44, "by_their_bonds_alone": 150, "in_the_pure_crystal": 91}}}, "lowest_resonance": {"frequency_THz": 4.1}, "the_guest's_neighbours": [{"to": "3 C", "distance_Å": 2.08, "stretching_constant_eV_per_Å2": 6.5}, {"to": "3 Si", "distance_Å": 2.2, "stretching_constant_eV_per_Å2": 12.7}, {"to": "1 Si", "distance_Å": 3.35, "stretching_constant_eV_per_Å2": -1.1}], "C's_neighbours_in_the_pure_crystal": [{"to": "4 Si", "distance_Å": 1.88, "stretching_constant_eV_per_Å2": 10.5}], "principal_stiffnesses_against_moving_that_atom_alone_eV_per_Å2": {"Mn": [15.0, 24.7, 24.7], "C in the pure crystal": [26.1, 26.1, 26.1]}}, "PBEsol": {"mean_conductivity_at_300_K_without_free_carriers_W_per_m_K": {"pure": 463, "1e17 per cm³": 460, "1e18 per cm³": 436, "1e19 per cm³": 319, "1e20 per cm³": 137, "1e21 per cm³": 41.7}, "defects_per_cm3_that_lower_it_by": {"a tenth": 1.9e+18, "half": 2.8e+19}, "with_1e20_defects_per_cm3": {"fall_at_300_K_percent": 70, "added_thermal_resistivity_at_300_K_m_K_per_kW": 5.1, "conductivity_at_300_K_with_part_of_the_scattering_W_per_m_K": {"the change of mass alone": 243, "the change of the bonds alone": 156}, "other_conductivities_W_per_m_K": {"at 200 K": {"pure": 892, "with_defects": 186}, "at 400 K": {"pure": 306, "with_defects": 112}, "at 600 K": {"pure": 182, "with_defects": 84.7}, "with boundaries that limit free paths to 20 nm, at 300 K": {"pure": 37.5, "with_defects": 24.9}, "with boundaries that limit free paths to 100 nm, at 300 K": {"pure": 113, "with_defects": 46.4}, "with boundaries that limit free paths to 1000 nm, at 300 K": {"pure": 279, "with_defects": 70.0}}, "below_which_half_of_the_heat_is_carried_by_relaxation_times_at_300_K": {"frequency_THz": {"pure": 5.5}, "free_path_nm": {"pure": 510}}, "mean_scattering_rates_of_phonons_at_300_K_per_ns": {"2 THz": {"by_the_defects": 1.4, "by_their_mass_alone": 0.2, "by_their_bonds_alone": 0.89, "in_the_pure_crystal": 2.6}, "3 THz": {"by_the_defects": 27, "by_their_mass_alone": 1.2, "by_their_bonds_alone": 8.1, "in_the_pure_crystal": 8.7}, "4 THz": {"by_the_defects": 170, "by_their_mass_alone": 5.5, "by_their_bonds_alone": 99, "in_the_pure_crystal": 7.2}, "6 THz": {"by_the_defects": 180, "by_their_mass_alone": 77, "by_their_bonds_alone": 110, "in_the_pure_crystal": 25}, "8 THz": {"by_the_defects": 210, "by_their_mass_alone": 93, "by_their_bonds_alone": 170, "in_the_pure_crystal": 32}, "12 THz": {"by_the_defects": 190, "by_their_mass_alone": 47, "by_their_bonds_alone": 160, "in_the_pure_crystal": 100}}}, "lowest_resonance": {"frequency_THz": 3.7}, "the_guest's_neighbours": [{"to": "3 C", "distance_Å": 2.03, "stretching_constant_eV_per_Å2": 7.4}, {"to": "3 Si", "distance_Å": 2.21, "stretching_constant_eV_per_Å2": 11.2}, {"to": "3 Si", "distance_Å": 2.47, "stretching_constant_eV_per_Å2": 4.4}, {"to": "1 Si", "distance_Å": 3.53, "stretching_constant_eV_per_Å2": -1.2}], "C's_neighbours_in_the_pure_crystal": [{"to": "4 Si", "distance_Å": 1.89, "stretching_constant_eV_per_Å2": 10.1}], "principal_stiffnesses_against_moving_that_atom_alone_eV_per_Å2": {"Mn": [14.8, 24.4, 24.4], "C in the pure crystal": [24.3, 24.3, 24.3]}}}, "agreement": "At 300 K, 1e20 of these defects per cm³ lower the mean conductivity by 68% in r²SCAN, 69% in HSE06 and 70% in PBEsol. So the methods agree closely on the added resistivity, whose largest value is 1.18 times the smallest. Beside that of the C that it replaces, the guest's mean stiffness is 16% lower in r²SCAN, 18% lower in HSE06 and 12% lower in PBEsol. In every method the change of the bonds alone scatters more than that of mass. The lowest resonance is at 4.0 THz in r²SCAN, 4.1 THz in HSE06 and 3.7 THz in PBEsol.", "structure": {"host": {"cell_in_Å": {"r²SCAN": {"a": 4.354}, "HSE06": {"a": 4.344}, "PBEsol": {"a": 4.358}}, "sites_in_r²SCAN": [["Si", "4a", 0.0, 0.0, 0.0], ["C", "4c", 0.25, 0.25, 0.25]], "starting_structure": "a measured one from the Crystallography Open Database"}, "the_guest's_place_in_r²SCAN_as_fractions_of_the_cell": [0.443, 0.057, 0.057], "nearby_atoms_in_r²SCAN_in_Å_from_the_guest_with_x_along_a_and_y_in_the_plane_of_a_and_b": [["Mn", 0.0, 0.0, 0.0], ["C", 1.35, -1.35, 0.84], ["C", 1.35, 0.84, -1.35], ["C", -0.84, -1.35, -1.35], ["Si", -2.15, -0.32, -0.32], ["Si", 0.32, 2.15, -0.32], ["Si", 0.32, -0.32, 2.15], ["Si", 0.25, -2.51, -0.25], ["Si", 2.51, -0.25, -0.25], ["Si", 0.25, -0.25, -2.52]]}, "notes": {"on all the methods": ["These values are for this defect alone, spread at random, with no clusters or precipitates. The higher concentrations may be far more than the crystal can dissolve.", "A charged defect comes with free carriers or with other defects that balance its charge, and their own scattering is left out, as is any heat that carriers conduct. For a shallow dopant, the free carriers can scatter more than the dopant does.", "The charge's pull on the ions is included only within the supercell. In 16 tests in r²SCAN, carrying it on to 11 Å by Coulomb's law typically raised the added resistivity by about 10% (from −4 to +21%), so it's probably a little low here, unless other charges screen that pull. The rates at the lowest frequencies typically rose by half, and at most nearly threefold, while some others fell. In 56 more tests it moved the lowest resonance by over 10% in about a tenth, and at most by a factor of two.", "Scattering by the defect's spin, or by its hopping between equivalent distortions, is left out.", "In r²SCAN the guest has moved 1.4 Å off the site of the C that it replaces, so it isn't a plain substitution, and is more like an interstitial beside a vacancy.", "Spin–orbit coupling is left out.", "In r²SCAN, the added resistivity at 1e20 per cm³ changes by 7% without the finest mesh of wavevectors, by relaxation times, and by 1.4% if the second neighbours' own force constants come from the strain alone.", "In the small supercell, one k-point leaves a force of up to 0.11 eV/Å in r²SCAN on the structure that was relaxed with several. So the defect feels its periodic images strongly there, and the other methods' differences from r²SCAN are less sure.", "The pure crystal's own force constants and scattering rates were calculated once beforehand, in 93 core-hours, which the runs below leave out.", "VASP prints its BRMIX warning once in a charged cell's first, rough run, since that starts from neutral atoms' density. That one is harmless."]}, "run_times": ["r²SCAN relaxation in VASP, 2 runs (64 to 216 atoms): 696 to 2,970 s each on 32 vCPUs (AMD EPYC, Intel Xeon).", "r²SCAN relaxation in VASP (64 atoms): 264 s on 16 vCPUs (AMD EPYC).", "r²SCAN force constants in VASP, 2 runs (64 atoms): 304 to 1,253 s each on 16 vCPUs (AMD EPYC).", "the change in the force constants, and the supercell's stability, 4 runs: 1 to 2 s each on 4 vCPUs (AMD EPYC, Intel Xeon).", "r²SCAN force constants in VASP, 4 runs (216 atoms): 2,047 to 3,725 s each on 32 vCPUs (AMD EPYC).", "the T-matrix, and the Boltzmann equation in phono3py, 3 runs: 309 to 452 s each on 16 vCPUs (AMD EPYC, Intel Xeon).", "the scattering's phase shifts, for any resonances, 3 runs: 76 to 89 s each on 16 vCPUs (AMD EPYC, Intel Xeon).", "HSE06 relaxation in VASP (64 atoms): 363 s on 16 vCPUs (AMD EPYC).", "HSE06 single point, with the orbitals' phases, in VASP (64 atoms): 229 s on 16 vCPUs (Intel Xeon).", "HSE06 force constants in VASP, 2 runs (64 atoms): 897 to 2,179 s each on 16 vCPUs (AMD EPYC).", "PBEsol relaxation in VASP (64 atoms): 148 s on 16 vCPUs (AMD EPYC).", "PBEsol force constants in VASP (64 atoms): 423 s on 16 vCPUs (Intel Xeon)."]}